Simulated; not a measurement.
{"formula": "Mg2Ti3O8", "space_group": "C2/m", "property": "infrared spectrum", "method": {"name": "r²SCAN, from the harmonic vibrations at Γ and the Born charges", "program": "dft", "known_error": "In our tests of r²SCAN on 200 measured infrared and Raman lines of 41 crystals, half of the frequencies were within 1.6% and nine in ten within 7%, soft ones worst, but no intensity was compared with a measurement."}, "notes": ["By symmetry, the optical modes are 10Ag + 8Bg, seen in Raman spectra alone; and 7Au + 11Bu, seen in infrared spectra alone.", "Only a few kinds of bond are examined in naming a mode's motion, so it may also stretch others.", "The lines are at their harmonic, transverse frequencies. Stability away from Γ wasn't calculated. Intensities are areas, averaged over directions and for a mole of the formula as it's written. A relative one has the largest as 100, and is null where symmetry forbids the line. Brackets give the direction of the field that is absorbed. Only the main shares of the kinetic energy are given.", "The remaining notes are on the crystal's structure and ground state.", "The gap in r²SCAN is typically 20 to 30% too narrow, by our tests."], "structure": {"cell": {"a": 10.329, "b": 5.924, "c": 4.931, "beta": 110.89}, "sites": [["Mg", "4i", 0.2763, 0, 0.8487], ["Ti", "2a", 0, 0, 0], ["Ti", "4h", 0, 0.267, 0.5], ["O", "4i", 0.1077, 0, 0.4168], ["O", "4i", 0.3946, 0, 0.5806], ["O", "8j", 0.1152, 0.2255, 0.9042]], "relaxed_in": "r²SCAN", "starting_structure": "a calculated one from the Alexandria database"}, "values": {"infrared_active_lines": 18, "strongest_line_cm-1": 200, "its_intensity_km_per_mol": 3301, "total_intensity_km_per_mol": 16645, "highest_polar_longitudinal_frequency_cm-1": 773, "lines": [{"frequency_cm-1": 101, "symmetry": "Bg", "relative_intensity": null, "raman_active": true, "kinetic_energy": "Ti 88%"}, {"frequency_cm-1": 131, "symmetry": "Bu (⊥ b)", "relative_intensity": 31, "raman_active": false, "kinetic_energy": "Ti 93%"}, {"frequency_cm-1": 193, "symmetry": "Au (∥ b)", "relative_intensity": 45, "raman_active": false, "kinetic_energy": "Ti 68%, Mg 18%", "motion": "stretches Ti–O"}, {"frequency_cm-1": 200, "symmetry": "Bu (⊥ b)", "relative_intensity": 100, "raman_active": false, "kinetic_energy": "Ti 48%, O 46%", "motion": "stretches Ti–O"}, {"frequency_cm-1": 209, "symmetry": "Bg", "relative_intensity": null, "raman_active": true, "kinetic_energy": "Ti 48%, Mg 40%"}, {"frequency_cm-1": 237, "symmetry": "Ag", "relative_intensity": null, "raman_active": true, "kinetic_energy": "Mg 59%, O 41%"}, {"frequency_cm-1": 255, "symmetry": "Bu (⊥ b)", "relative_intensity": 24, "raman_active": false, "kinetic_energy": "Mg 74%, O 20%"}, {"frequency_cm-1": 256, "symmetry": "Ag", "relative_intensity": null, "raman_active": true, "kinetic_energy": "Mg 95%"}, {"frequency_cm-1": 258, "symmetry": "Bu (⊥ b)", "relative_intensity": 54, "raman_active": false, "kinetic_energy": "Mg 64%, O 36%"}, {"frequency_cm-1": 267, "symmetry": "Au (∥ b)", "relative_intensity": 57, "raman_active": false, "kinetic_energy": "Mg 63%, O 28%"}, {"frequency_cm-1": 268, "symmetry": "Bg", "relative_intensity": null, "raman_active": true, "kinetic_energy": "O 93%"}, {"frequency_cm-1": 277, "symmetry": "Ag", "relative_intensity": null, "raman_active": true, "kinetic_energy": "O 60%, Mg 40%"}, {"frequency_cm-1": 312, "symmetry": "Au (∥ b)", "relative_intensity": 54, "raman_active": false, "kinetic_energy": "Ti 53%, O 46%"}, {"frequency_cm-1": 330, "symmetry": "Bu (⊥ b)", "relative_intensity": 3, "raman_active": false, "kinetic_energy": "O 76%"}, {"frequency_cm-1": 331, "symmetry": "Au (∥ b)", "relative_intensity": 27, "raman_active": false, "kinetic_energy": "O 91%"}, {"frequency_cm-1": 343, "symmetry": "Bu (⊥ b)", "relative_intensity": 14, "raman_active": false, "kinetic_energy": "O 90%"}, {"frequency_cm-1": 345, "symmetry": "Bg", "relative_intensity": null, "raman_active": true, "kinetic_energy": "Mg 44%, Ti 31%, O 25%"}, {"frequency_cm-1": 410, "symmetry": "Ag", "relative_intensity": null, "raman_active": true, "kinetic_energy": "O 99%"}, {"frequency_cm-1": 416, "symmetry": "Bg", "relative_intensity": null, "raman_active": true, "kinetic_energy": "O 93%", "motion": "stretches Ti–O"}, {"frequency_cm-1": 422, "symmetry": "Bg", "relative_intensity": null, "raman_active": true, "kinetic_energy": "O 88%", "motion": "stretches Ti–O"}, {"frequency_cm-1": 431, "symmetry": "Au (∥ b)", "relative_intensity": 25, "raman_active": false, "kinetic_energy": "O 96%", "motion": "stretches Ti–O"}, {"frequency_cm-1": 449, "symmetry": "Bg", "relative_intensity": null, "raman_active": true, "kinetic_energy": "O 95%", "motion": "stretches Ti–O"}, {"frequency_cm-1": 449, "symmetry": "Ag", "relative_intensity": null, "raman_active": true, "kinetic_energy": "O 49%, Ti 47%"}, {"frequency_cm-1": 460, "symmetry": "Bu (⊥ b)", "relative_intensity": 1, "raman_active": false, "kinetic_energy": "Ti 52%, O 48%"}, {"frequency_cm-1": 487, "symmetry": "Ag", "relative_intensity": null, "raman_active": true, "kinetic_energy": "O 98%", "motion": "stretches Ti–O"}, {"frequency_cm-1": 496, "symmetry": "Au (∥ b)", "relative_intensity": 0, "raman_active": false, "kinetic_energy": "O 89%", "motion": "stretches Ti–O"}, {"frequency_cm-1": 502, "symmetry": "Bu (⊥ b)", "relative_intensity": 12, "raman_active": false, "kinetic_energy": "O 96%"}, {"frequency_cm-1": 549, "symmetry": "Ag", "relative_intensity": null, "raman_active": true, "kinetic_energy": "O 75%, Ti 24%"}, {"frequency_cm-1": 556, "symmetry": "Bu (⊥ b)", "relative_intensity": 28, "raman_active": false, "kinetic_energy": "Ti 51%, O 43%", "motion": "stretches Ti–O"}, {"frequency_cm-1": 582, "symmetry": "Bu (⊥ b)", "relative_intensity": 0, "raman_active": false, "kinetic_energy": "O 84%", "motion": "stretches Ti–O"}, {"frequency_cm-1": 614, "symmetry": "Ag", "relative_intensity": null, "raman_active": true, "kinetic_energy": "O 82%, Ti 17%", "motion": "stretches Ti–O"}, {"frequency_cm-1": 616, "symmetry": "Bg", "relative_intensity": null, "raman_active": true, "kinetic_energy": "O 90%", "motion": "stretches Ti–O"}, {"frequency_cm-1": 636, "symmetry": "Bu (⊥ b)", "relative_intensity": 27, "raman_active": false, "kinetic_energy": "O 75%, Ti 24%", "motion": "stretches Ti–O"}, {"frequency_cm-1": 659, "symmetry": "Au (∥ b)", "relative_intensity": 3, "raman_active": false, "kinetic_energy": "O 96%", "motion": "stretches Ti–O"}, {"frequency_cm-1": 682, "symmetry": "Ag", "relative_intensity": null, "raman_active": true, "kinetic_energy": "O 98%", "motion": "stretches Ti–O"}, {"frequency_cm-1": 708, "symmetry": "Ag", "relative_intensity": null, "raman_active": true, "kinetic_energy": "O 95%", "motion": "stretches Ti–O"}]}, "ground_state": {"method": "r²SCAN", "program": "dft", "energy_above_hull_meV_per_atom": 62, "magnetic_order": "none"}, "notes_on_the_results": {"notes": ["The Born charges, as means over directions and each element's atoms, are 2.42 for Mg, 4.94 for Ti and −2.46 for O. A line's dipole needn't follow from the mean Born charges, since their principal values run from 2.05 to 3.08 for Mg, from 2.44 to 7.78 for Ti and from −3.85 to −1.08 for O.", "The remaining notes are on the crystal's structure and ground state.", "Another structure of this formula, one from the Materials Project in space group P6_3mc, lies 14 meV per atom below the crystal."]}, "run_times": {"this_property": ["r²SCAN DFPT Γ-point phonons, permittivity and Born charges with their ground state (13 atoms, 72 k-points, further k-points of its own for the field's response): 22 s on 16 vCPUs (AMD EPYC)."]}}